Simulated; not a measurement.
{"material": "amorphous Al₅₀Ca₅₀ oxide", "family": "silicate glasses and oxynitrides", "design": {"base": "Al", "second": "Ca", "second_percent": 50, "third": null, "third_percent": 0, "fourth": null, "fourth_percent": 0, "nitrogen": 0}, "nominal_atomic_percent": {"Al": 22.22, "Ca": 22.22, "O": 55.56}, "method": "One cell of this glass, which learned potentials quenched from the melt and DFT then relaxed. One cell's values scatter about the glass's. Springs kept the hot anions from pairing. So fast a quench leaves more disorder than a real glass has, and the composition may really crystallise or unmix. VASP then calculated the cells in r²SCAN+rVV10 at one k-point, without spin. A cell counts as relaxed if no force is over 0.15 eV/Å. A learned potential proposes how the ions follow a strain or a field, and directions in which it slides are pinned. That can leave one cell's modulus a fifth too high. The moduli are Voigt's averages, an upper bound. Neighbours are counted within 1.32 times the cation's usual distance to its three nearest anions, and their means are over the cations. The mean bond length averages each kind of bond's median. The formation energy is from the elements' crystals and molecules, whose runs had their own cutoff and k-meshes, with no correction. The electrons' responses are plain r²SCAN's. The spectrum is of independent electrons on a finer mesh, with the empty bands raised by HSE06's shift. Tauc's line is fitted where α is 30,000 to 200,000 per cm, and no gap is given where it ends well below the cells' lowest transitions. The index is at 633 nm, from ε∞ in a finite field, with that spectrum's dispersion.", "check_against_measurements": {"summary": "Against measurements on dense films and bulk glasses of oxides and oxynitrides, this method's mean error, and its root-mean-square error in a change, were: density 1% low and 5% (45 cases); Young's modulus 18% low and 21% (29 cases); index 1% high and 3% (34 cases); dielectric constant κ 3% low and 37% (76 cases); Tauc gap 13% low and 23% (31 cases, and 1 with no value). Over amorphous materials of all sorts, they were 1% high and 2% for 50 bond lengths, and 1% high and 13% for 53 coordination numbers. No formation energy or thermal conductivity was compared.", "properties": {"density": {"bar": "met", "least_change_taken_as_resolved": "12%"}, "Young's modulus": {"bar": "missed, with an error in a change of 21% (23% among films), against a bar of 11% and 64% for predicting no change", "least_change_taken_as_resolved": "26%"}, "refractive index": {"bar": "missed, with an error in a change of 4.1% among films, against a bar of 3.5% and 19% for predicting no change", "least_change_taken_as_resolved": "7%"}, "dielectric constant κ": {"bar": "missed, with an error in a change of 37% (45% among films), against a bar of 15% and 90% for predicting no change", "least_change_taken_as_resolved": "45%"}, "Tauc gap": {"bar": "missed, with an error in a change of 23%, against a bar of 9% and 39% for predicting no change", "least_change_taken_as_resolved": "26%"}, "mean bond length": {"bar": "missed, with an error in a change of 2.7% among films, against a bar of 2% and 22% for predicting no change", "least_change_taken_as_resolved": "4%"}, "mean coordination number": {"bar": "missed, with an error in a change of 13% (15% among films), against a bar of 10% and 69% for predicting no change", "least_change_taken_as_resolved": "17%"}}}, "atoms_in_the_cell": {"Al": 22, "Ca": 22, "O": 55}, "density_g_per_cm3": 2.987, "youngs_modulus_gpa": 98.678, "mean_coordination": 5.114, "mean_bond_length_angstrom": 2.115, "formation_energy_ev_per_atom": -3.257, "bulk_modulus_gpa": 78.286, "shear_modulus_gpa": 38.25, "failures": [], "structure_from_the_learned_potential": {"cubic_cell_side_angstrom": 10.97, "positions_angstrom": {"Al": [[9.551, 1.546, 8.916], [5.66, 6.945, 4.147], [6.466, 8.338, 1.817], [7.298, 7.074, 7.031], [1.631, 5.907, 10.169], [10.965, 7.485, 4.543], [1.32, 10.162, 0.877], [1.563, 6.399, 6.548], [0.016, 10.337, 9.589], [1.251, 1.053, 7.02], [3.966, 4.727, 5.145], [5.387, 2.488, 10.832], [6.646, 1.175, 8.196], [2.057, 8.64, 8.106], [9.374, 3.965, 3.149], [7.254, 1.56, 2.599], [10.188, 1.439, 1.436], [9.821, 5.637, 5.952], [7.946, 9.444, 8.763], [7.097, 6.729, 10.089], [8.683, 6.822, 3.088], [0.627, 3.771, 8.291]], "Ca": [[10.242, 9.619, 6.466], [10.182, 7.006, 8.565], [9.195, 1.734, 5.463], [1.159, 3.785, 5.291], [4.485, 0.071, 2.193], [4.899, 1.881, 5.039], [4.053, 8.14, 0.115], [1.961, 7.19, 2.531], [6.903, 4.889, 1.499], [2.061, 2.065, 10.657], [2.591, 9.679, 5.132], [3.557, 4.239, 1.934], [7.736, 4.078, 8.418], [4.298, 6.95, 7.531], [9.923, 9.893, 3.073], [7.394, 0.038, 0.103], [9.763, 7.654, 0.663], [10.0, 4.247, 0.053], [6.891, 9.785, 4.939], [4.006, 10.888, 8.72], [4.012, 3.251, 7.875], [1.881, 1.6, 3.367]], "O": [[8.13, 8.651, 7.21], [0.288, 4.965, 7.032], [10.55, 2.978, 2.246], [6.533, 10.487, 8.862], [3.091, 2.085, 1.583], [1.832, 6.732, 8.589], [4.086, 1.92, 9.78], [2.658, 6.224, 0.6], [0.508, 9.169, 4.624], [10.927, 0.691, 8.163], [0.354, 8.993, 8.498], [4.246, 5.946, 3.885], [6.144, 1.571, 1.205], [9.94, 3.331, 8.705], [6.025, 7.353, 5.845], [7.833, 3.134, 3.048], [9.175, 5.384, 2.109], [5.225, 1.275, 7.202], [5.157, 4.087, 0.455], [9.108, 10.654, 9.373], [8.187, 8.384, 2.256], [6.329, 6.619, 8.498], [3.496, 0.385, 4.159], [3.115, 3.462, 4.234], [10.915, 6.204, 10.514], [9.812, 4.145, 4.864], [0.54, 1.486, 5.463], [8.23, 8.092, 9.875], [1.676, 10.875, 10.249], [10.778, 9.501, 0.245], [1.81, 2.639, 7.57], [9.239, 6.855, 4.731], [10.649, 7.566, 2.74], [8.684, 0.685, 1.967], [5.235, 3.973, 6.079], [1.218, 6.171, 4.638], [6.393, 0.722, 3.839], [10.088, 1.755, 10.693], [0.535, 0.38, 1.966], [6.718, 2.293, 9.593], [8.91, 10.59, 4.972], [3.607, 8.701, 8.978], [5.794, 9.651, 0.867], [2.543, 7.938, 6.521], [2.261, 10.585, 7.211], [8.244, 1.65, 7.583], [8.512, 5.792, 7.125], [1.479, 4.162, 9.792], [8.023, 5.26, 10.349], [10.85, 7.248, 6.436], [5.532, 8.52, 3.343], [2.964, 5.23, 6.534], [6.993, 6.262, 3.285], [2.6, 9.223, 1.588], [6.16, 7.031, 0.593]]}}, "structure_relaxed_by_dft": {"cubic_cell_side_angstrom": 10.94, "positions_angstrom": {"Al": [[9.58, 1.539, 8.908], [5.577, 6.983, 4.203], [6.369, 8.16, 1.953], [7.269, 7.101, 7.04], [1.652, 5.867, 10.124], [10.916, 7.485, 4.547], [1.294, 10.111, 0.911], [1.562, 6.364, 6.54], [0.034, 10.295, 9.578], [1.296, 1.028, 6.989], [3.968, 4.686, 5.139], [5.383, 2.429, 10.739], [6.628, 1.227, 8.167], [2.071, 8.682, 8.024], [9.315, 4.0, 3.121], [7.241, 1.594, 2.453], [10.2, 1.471, 1.441], [9.779, 5.631, 5.927], [7.911, 9.507, 8.75], [7.052, 6.765, 10.082], [8.681, 6.927, 3.056], [0.676, 3.741, 8.249]], "Ca": [[10.212, 9.613, 6.465], [10.19, 6.978, 8.539], [9.181, 1.745, 5.479], [1.146, 3.779, 5.242], [4.494, 0.033, 2.187], [4.9, 1.879, 4.976], [4.011, 8.101, 0.135], [1.883, 7.123, 2.486], [6.867, 4.926, 1.47], [2.049, 2.009, 10.639], [2.654, 9.554, 5.024], [3.53, 4.188, 1.933], [7.761, 4.143, 8.383], [4.257, 6.868, 7.569], [9.895, 9.911, 3.096], [7.526, 10.489, 0.351], [9.709, 7.621, 0.633], [10.005, 4.249, 0.043], [6.778, 9.888, 4.938], [4.071, 10.796, 8.68], [4.144, 3.149, 7.883], [1.905, 1.553, 3.395]], "O": [[8.083, 8.68, 7.224], [0.285, 4.935, 6.99], [10.518, 3.027, 2.242], [6.534, 10.572, 8.98], [3.098, 2.022, 1.6], [1.823, 6.668, 8.53], [4.041, 1.799, 9.773], [2.663, 6.165, 0.597], [0.508, 9.164, 4.622], [0.017, 0.685, 8.153], [0.364, 8.952, 8.483], [4.247, 5.902, 3.882], [6.274, 1.417, 0.969], [9.949, 3.325, 8.671], [5.981, 7.328, 5.878], [7.763, 3.194, 2.907], [9.112, 5.444, 2.12], [5.267, 1.128, 7.075], [5.161, 3.967, 0.551], [9.127, 10.647, 9.364], [8.134, 8.487, 2.176], [6.315, 6.621, 8.493], [3.515, 0.356, 4.173], [3.112, 3.427, 4.222], [10.921, 6.204, 10.501], [9.728, 4.139, 4.847], [0.541, 1.481, 5.451], [8.112, 8.198, 9.934], [1.687, 10.781, 10.249], [10.699, 9.491, 0.279], [1.872, 2.614, 7.533], [9.169, 6.862, 4.722], [10.541, 7.592, 2.747], [8.721, 0.709, 1.996], [5.259, 3.929, 6.041], [1.18, 6.146, 4.594], [6.348, 0.77, 3.685], [10.156, 1.78, 10.667], [0.553, 0.396, 1.984], [6.419, 2.608, 9.266], [8.845, 10.584, 4.986], [3.599, 8.645, 8.945], [5.681, 9.475, 0.963], [2.559, 7.889, 6.479], [2.266, 10.486, 7.167], [8.257, 1.632, 7.611], [8.501, 5.841, 7.12], [1.484, 4.124, 9.775], [8.062, 5.342, 10.327], [10.823, 7.231, 6.41], [5.393, 8.576, 3.459], [2.954, 5.188, 6.502], [6.897, 6.526, 3.139], [2.536, 9.143, 1.648], [6.071, 6.95, 0.592]]}}, "run_times": ["melt and quench on the learned potential PET-MAD-S 1.6 (with VASP's single points, to correct its pressure), 6 runs (99 atoms): 4,190 to 4,782 s each on 4 vCPUs (AMD EPYC, Intel Xeon).", "r²SCAN+rVV10 relaxation in VASP, 6 runs (99 atoms): 331 to 634 s each on 16 vCPUs (AMD EPYC, Intel Xeon).", "r²SCAN response to a field in VASP, 4 runs (99 atoms): 925 to 1,681 s each on 16 vCPUs (AMD EPYC, Intel Xeon).", "r²SCAN+rVV10 force constants in VASP, 4 runs (99 atoms): 485 to 821 s each on 16 vCPUs (AMD EPYC, Intel Xeon).", "r²SCAN+rVV10 elastic constants in VASP, 6 runs (99 atoms): 1,034 to 1,392 s each on 16 vCPUs (AMD EPYC, Intel Xeon).", "HSE06 levels in VASP, 4 runs (99 atoms): 122 to 273 s each on 16 vCPUs (AMD EPYC, Intel Xeon).", "r²SCAN optical spectrum in VASP, 4 runs (99 atoms): 577 to 726 s each on 16 vCPUs (AMD EPYC, Intel Xeon)."]}